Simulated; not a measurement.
{"formula": "Y5Nb2O12", "space_group": "C2/m", "property": "vacancy", "of": {"defect": "Y vacancy", "charge": 0}, "method": {"name": "r²SCAN supercell, relaxed in a fixed cell", "program": "dft", "known_error": "In 25 pure metals the vacancy's energy was 0.3 eV from the measured one on average and up to 1.1 eV off, and five vacancies other than O's in compounds with a gap were 0.2 to 1.1 eV too low; no alloy or metallic compound was checked, and of magnetic compounds only two oxides, whose O vacancies were 0.3 and 0.9 eV too high."}, "notes": ["Only the neutral defect was calculated, though in a crystal with a gap a charged one may cost less.", "An element's sites are numbered in the order in which the structure lists them.", "The remaining notes are on the crystal's structure and ground state.", "r²SCAN can choose the wrong magnetic order, or give one to a crystal that really has none."], "caution": "The crystal's structure or ground state is in some doubt; see the notes after the results.", "values": {"formation_energy_with_its_atom_put_in_its_element_eV": null, "element_as": null, "change_of_net_moment_muB": null}, "structure": {"cell": {"a": 12.322, "b": 5.88, "c": 7.391, "beta": 107.58}, "sites": [["Y", "2a", 0, 0, 0], ["Y", "4i", 0.3021, 0, 0.1372], ["Y", "4i", 0.3095, 0, 0.6753], ["Nb", "4h", 0, 0.2369, 0.5], ["O", "4i", 0.0007, 0, 0.3043], ["O", "4i", 0.4993, 0, 0.6903], ["O", "8j", 0.1541, 0.2509, 0.074], ["O", "8j", 0.1652, 0.2652, 0.5846]], "relaxed_in": "r²SCAN", "starting_structure": "a calculated one from the Alexandria database"}, "ground_state": {"method": "r²SCAN", "program": "dft", "energy_above_hull_meV_per_atom": 17, "magnetic_order": "antiferromagnetic"}, "notes_on_the_results": {"notes": ["Its energy isn't settled. The crystal itself has a lower form, into which the defect lets it relax. With the atom put back, the supercell of 114 atoms relaxes to 5 meV per atom under the crystal, or 0.60 eV in all. There Nb has moved furthest, by 0.13 Å, and to within 0.1 Å the space group is P-1. It changes the moments of atoms over 5.1 Å away by up to 0.4 μB, so the supercell has left the crystal's magnetic state. In a supercell of 114 atoms that repeats every 11.3 Å, the calculation gave 7.82 eV for the vacancy on Y3, against hcp Y (space group P6_3/mmc, ferromagnetic in r²SCAN, unlike the real metal; the moments lower that metal by about 40 meV per Y atom). The vacancy is set against the supercell relaxed without it, which lies 0.60 eV under the undistorted crystal. The cell's net moment changed by 1.00 μB. A lone vacancy's energy in this crystal may be very different, so nothing here counts as a value. A learned potential (PET-OMat) finds the crystal itself ready to distort, as DFT does, so DFT started from the undistorted crystal. There was no general search for other minima, and one may be lower. 12 further starting structures for DFT had a new bond between two of the vacancy's anions. Those gave no clearly lower form.", "The remaining notes are on the crystal's structure and ground state.", "Where a spin is spread over several atoms, as here, the gap in r²SCAN was typically about half of HSE06's in our tests."]}, "run_times": {"this_property": ["The learned potential PET-OMat, relaxations of a supercell with a vacancy (113 atoms, 3 defect positions): 2.5 min on 16 vCPUs (AMD EPYC).", "r²SCAN relaxation in a fixed cell, 15 runs (8 k-points, spin-polarised): from 4.0 min (114 atoms, 10 steps) to 14 min (113 atoms, 22 steps) on 16 vCPUs (AMD EPYC), summing to 2.4 h.", "r²SCAN relaxation in a fixed cell, 2 runs (8 k-points, spin-polarised): 11 s (114 atoms, 10 steps) and 24 s (113 atoms, 26 steps) on one H100 GPU.", "r²SCAN single point, 3 runs: from 62 s (38 atoms, 108 k-points, spin-polarised) to 6.1 min (113 atoms, 36 k-points, spin-polarised) on 16 vCPUs, summing to 12 min.", "r²SCAN single point (38 atoms, 24 k-points, spin-polarised): 56 s on 4 vCPUs (Intel Xeon 6975P-C).", "Together these used 42 vCPU-hours and 34 s of an H100.", "Its runs, timed or not, include those on the perfect crystal, but not any shared ones behind its element's energy."]}}